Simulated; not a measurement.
{"formula": "TiTa2Mn3", "space_group": "P4/mmm", "property": "relaxed structure and formation energy", "method": {"name": "r²SCAN", "program": "dft", "known_error": "On magnetic metals in our tests, it missed measured formation enthalpies by 0.08 eV per atom and volumes by 2% on average. Its competing phases and elements may have used any of our builds. Put on one zero, their energies agreed within 0.13 meV per atom in nine of ten, but about one magnetic run in fifty ended in another state."}, "notes": ["A learned potential took the relaxation's first steps, and DFT finished it. No distortion of lower symmetry was looked for, except any that an order of spins or orbitals brings, so the crystal may be unstable against one.", "The values with spin–orbit coupling rest on a further run, with no atom moved and the spins started along c. All the others leave it out.", "The hull is built from a list of measured and predicted phases of these elements, in the same method. Most of those were relaxed by a learned potential and then loosely by DFT, which in a few left the potential's cell as it was.", "In our tests the cohesive energies of 22 transition metals missed by 0.4 eV per atom on average, and a compound carries its elements' errors in proportion.", "The states at the Fermi level are averaged over about 0.1 eV.", "A label such as Mn1 counts that element's sites, in the structure's order.", "The formation energy is relative to ω-Ti (lower in r²SCAN than its usual form), bcc Ta and antiferromagnetic δ-Mn (lower in r²SCAN than its usual form).", "Our list of phases has no other structure of this formula, so none was compared.", "r²SCAN can give a metal moments that are too large, or that the real one lacks, and can choose the wrong order."], "structure": {"cell": {"a": 3.025, "c": 9.049}, "sites": [["Ti", "1a", 0, 0, 0], ["Ta", "2g", 0, 0, 0.3301], ["Mn", "1d", 0.5, 0.5, 0.5], ["Mn", "2h", 0.5, 0.5, 0.1658]], "relaxed_in": "r²SCAN", "before_relaxation": {"source": "a calculated one from the Alexandria database", "space_group": "P4/mmm", "cell": {"a": 3.04, "c": 9.092}, "sites": [["Ti", "1a", 0, 0, 0], ["Ta", "2g", 0, 0, 0.3297], ["Mn", "1d", 0.5, 0.5, 0.5], ["Mn", "2h", 0.5, 0.5, 0.1649]]}}, "values": {"formation_energy_eV_per_atom": -0.12, "energy_above_hull_meV_per_atom": 12, "cohesive_energy_eV_per_atom": 5.17, "band_gap_eV": 0.0, "states_at_fermi_level_per_eV_per_atom": 0.46, "unenhanced_sommerfeld_coefficient_mJ_per_K2_per_mol_of_atoms": 1.08, "density_g_per_cm3": 11.52, "volume_Å3_per_atom": 13.8, "magnetic_order": "ferrimagnetic", "kind_of_order_is_decided_in_this_method": true, "net_moment_μB_per_formula_unit": 0.53, "formation_energy_with_spin_orbit_eV_per_atom": -0.129, "band_gap_with_spin_orbit_eV": 0.0, "states_at_fermi_level_with_spin_orbit_per_eV_per_atom": 0.48, "dimensions_of_bonding": 3, "is_polar": false, "nearest_neighbours_Å": {"Ta–Mn": 2.61, "Ti–Mn": 2.61}, "neighbours": {"Ti": "8 Mn at 2.61 Å, 2 Ta at 2.99 Å and 4 Ti at 3.03 Å", "Ta": "8 Mn (4 at 2.61 and 4 at 2.63 Å), 1 Ti at 2.99 Å and 5 Ta (4 at 3.03 and 1 at 3.07 Å)", "Mn1": "8 Ta at 2.63 Å and 6 Mn (2 at 3.02 and 4 at 3.03 Å)", "Mn2": "4 Ta at 2.61 Å, 4 Ti at 2.61 Å and 6 Mn (1 at 3.00, 1 at 3.02 and 4 at 3.03 Å)"}, "lowest_mixture_of_other_formulas": [{"formula": "TiTa5Mn6", "space_group": "Cmmm", "share_of_atoms": 0.8, "formation_energy_eV_per_atom": -0.135, "structure_is_from": "Alexandria"}, {"formula": "TiMn", "space_group": "Pm-3m", "share_of_atoms": 0.2, "formation_energy_eV_per_atom": -0.124, "structure_is_by_analogy": true}], "energy_above_that_mixture_meV_per_atom": 12}, "notes_on_the_results": {"notes": ["The relaxed crystal is itself among the listed phases, one from Alexandria."]}, "run_times": {"relaxation_and_ground_state": ["The learned potential PET-OMat, first guess at the structure, which DFT may not use (6 atoms): 12 s on 4 vCPUs (AMD EPYC).", "r²SCAN single point, 19 runs: from 6 s (6 atoms, 128 k-points, spin-polarised) to 26 s (12 atoms, 243 k-points, spin-polarised, light settings) on 4 vCPUs (AMD EPYC), summing to 4.8 min.", "r²SCAN single point, 7 runs (12 atoms, spin-polarised, light settings): from 9 s (294 k-points) to 17 s (300 k-points) on 16 vCPUs (AMD EPYC), summing to 87 s.", "r²SCAN relaxation (6 atoms, 432 k-points, spin-polarised, 6 steps): 20 s on 4 vCPUs (AMD EPYC).", "r²SCAN relaxation, 2 runs (6 atoms, spin-polarised): 12 s (1,024 k-points, 4 steps) and 19 s (392 k-points, 9 steps) on 16 vCPUs (AMD EPYC).", "r²SCAN single point, 2 runs (6 atoms, spin-polarised, light settings): 32 s (486 k-points) and 40 s (588 k-points) on 4 vCPUs (AMD EPYC).", "r²SCAN single point with band energies (6 atoms, 1,024 k-points, bands at 234 k-points, spin-polarised): 10 s on 16 vCPUs (AMD EPYC).", "r²SCAN single point with density of states (6 atoms, 200 k-points, 1,600-point k-mesh for the density of states, spin-polarised): 16 s on 4 vCPUs (AMD EPYC).", "r²SCAN+SOC single point with density of states (6 atoms, 200 k-points, 1,600-point k-mesh for the density of states): 17 s on 16 vCPUs (AMD EPYC).", "Together these used 66 vCPU-minutes."]}}